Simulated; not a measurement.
{"formula": "TlBiS2", "space_group": "R-3m", "property": "Seebeck coefficient against doping and temperature", "of": {"carriers": "electrons"}, "method": {"name": "Boltzmann equation at a constant relaxation time, on HSE06's bands with spin–orbit coupling, as our own script fitted them to its levels and r²SCAN's", "program": "The DFT code and BoltzTraP2 26.3.1", "known_error": "In our tests on five undoped semimetals at 300 K, it had the wrong sign in two, and missed the measured coefficients by 8 to 79 μV/K, while it gave another, Fe₂VAl, a false gap of about 1 eV. In later tests with the DFT code on ScAs and WSi₂, whose bands overlap by over 1 eV, it had the right signs, and missed their small coefficients by up to 7 μV/K. In our tests on 16 doped crystals with gaps under 1 eV in r²SCAN, it missed 66 measured coefficients by 20 μV/K in the median, and nine in ten by under 70."}, "notes": ["BoltzTraP2 interpolated the bands from 138 k-points that symmetry leaves distinct, and misses further points near the edges by about 1 meV.", "The undoped values hang on the gap, and the coefficient above all on the assumption that electrons and holes have the same relaxation time. At 300 K they hold only for a perfect crystal, since a real one's defects can outnumber so few carriers.", "Each mass is that of one parabolic band with as many electrons and the same conductivity or Seebeck coefficient. Those are of the electrons alone, and count the undoped crystal's own among them.", "The values without an axis are for grains of all orientations side by side.", "While one sign of carrier conducts, the coefficient depends on how the relaxation time changes with energy, and not on its length. The second set of values has scattering in proportion to the density of states, which in doped crystals missed measurements by more, nearly always falling short, and sometimes had the wrong sign.", "Doping only moves the Fermi level in the static crystal's bands, which is crude at 10²¹ per cm³. Phonon drag and polarons are left out, and whether the crystal can be so doped or so heated isn't calculated.", "The remaining notes are on the crystal's structure and ground state.", "The ground state's two gaps alone don't show whether spin–orbit coupling has inverted the bands.", "Without spin–orbit coupling, the gap in r²SCAN+rVV10 of a compound of Pb, Bi or Po can be far wider than the real one, as it is in PbTe and Bi₂Te₃.", "With spin–orbit coupling a gap in r²SCAN+rVV10 is usually too narrow, unless the bands are inverted, so it needn't be nearer the real one than the gap without."], "caution": "Some of these results are doubtful; see the notes after them.", "values": {"net_doping_per_cm3": [1e+18, 1e+19, 1e+20, 1e+21], "seebeck_coefficient_microvolt_per_K": {"300 K": [-232, -94, -63, null], "600 K": [-290, -199, -116, null], "900 K": [-112, -263, -163, null]}, "seebeck_coefficient_with_scattering_by_density_of_states_microvolt_per_K": {"300 K": [-164, -36, -14, null], "600 K": [-207, -89, -19, null], "900 K": [-92, -128, -37, null]}, "seebeck_coefficient_by_axis_microvolt_per_K": {"a": {"300 K": [-234, -96, -60, null], "600 K": [-293, -197, -112, null], "900 K": [-119, -260, -159, null]}, "c": {"300 K": [-225, -89, -72, null], "600 K": [-282, -205, -128, null], "900 K": [-92, -272, -175, null]}}, "conductivity_over_relaxation_time_1e18_per_ohm_m_s": {"300 K": [0.2, 1.6, 12, null], "600 K": [0.19, 1.4, 11, null], "900 K": [0.52, 1.3, 11, null]}, "conductivity_over_relaxation_time_by_axis_1e18_per_ohm_m_s": {"a": {"300 K": [0.22, 1.8, 13, null], "600 K": [0.22, 1.7, 13, null], "900 K": [0.59, 1.5, 12, null]}, "c": {"300 K": [0.14, 1.0, 8.8, null], "600 K": [0.13, 0.97, 8.6, null], "900 K": [0.39, 0.97, 8.2, null]}}, "undoped_seebeck_coefficient_microvolt_per_K": {"300 K": -46, "600 K": -40, "900 K": -39}, "undoped_seebeck_coefficient_with_scattering_by_density_of_states_microvolt_per_K": {"300 K": -92, "600 K": -66, "900 K": -58}, "undoped_seebeck_coefficient_by_axis_microvolt_per_K": {"a": {"300 K": -60, "600 K": -49, "900 K": -47}, "c": {"300 K": -5, "600 K": -13, "900 K": -14}}, "undoped_conductivity_over_relaxation_time_1e18_per_ohm_m_s": {"300 K": 0.0025, "600 K": 0.097, "900 K": 0.49}, "undoped_conductivity_over_relaxation_time_by_axis_1e18_per_ohm_m_s": {"a": {"300 K": 0.0028, "600 K": 0.11, "900 K": 0.56}, "c": {"300 K": 0.0019, "600 K": 0.071, "900 K": 0.37}}, "undoped_carriers_of_each_sign_per_cm3": {"300 K": 6600000000000000.0, "600 K": 3.3e+17, "900 K": 2.1e+18}, "fermi_level_above_the_conduction_band_bottom_eV": {"300 K": [0.01, 0.11, 0.31, null], "600 K": [-0.06, 0.07, 0.29, null], "900 K": [-0.1, 0.01, 0.25, null]}, "conductivity_mass_in_electron_masses": {"300 K": [0.14, 0.18, 0.24, null], "600 K": [0.18, 0.2, 0.25, null], "900 K": [0.21, 0.22, 0.27, null]}, "seebeck_mass_in_electron_masses": {"300 K": [0.13, 0.16, 0.46, null], "600 K": [0.18, 0.22, 0.47, null], "900 K": [0.29, 0.32, 0.5, null]}, "highest_power_factor_over_relaxation_time_1e10_W_per_m_K2_s": {"300 K": 4.8, "600 K": 18, "900 K": 38}, "doping_at_that_power_factor_per_cm3": {"300 K": 1e+20, "600 K": 4e+20, "900 K": 5e+20}, "seebeck_coefficient_at_that_power_factor_microvolt_per_K": {"300 K": -57, "600 K": -67, "900 K": -95}, "with_a_coefficient_of_at_least_100_microvolt_per_K": {"highest_power_factor_over_relaxation_time_1e10_W_per_m_K2_s": {"300 K": 1.4, "600 K": 17, "900 K": 38}, "doping_at_that_power_factor_per_cm3": {"300 K": 9e+18, "600 K": 2e+20, "900 K": 4e+20}, "seebeck_coefficient_at_that_power_factor_microvolt_per_K": {"300 K": -100, "600 K": -101, "900 K": -100}}, "gap_of_these_bands_eV": 0.27}, "structure": {"cell": {"a": 4.095, "c": 22.098}, "sites": [["Tl", "3a", 0, 0, 0], ["Bi", "3b", 0, 0, 0.5], ["S", "6c", 0, 0, 0.2376]], "relaxed_in": "r²SCAN+rVV10", "starting_structure": "a measured one from the Crystallography Open Database"}, "ground_state": {"method": "r²SCAN+rVV10", "program": "dft", "energy_above_hull_meV_per_atom": 0, "magnetic_order": "none"}, "notes_on_the_results": {"notes": ["The bands are r²SCAN's, corrected by a fit to HSE06's own levels at 58 k-points. Near the edges the fit misses a point that is left out of it by about 1 meV, on average.", "The bands have a gap of 0.27 eV, against a gap of 0.11 eV in r²SCAN with spin–orbit coupling.", "Within 0.3 eV of their bottom, the conduction bands have minima at Γ (one valley) and at the zone-boundary point k = (0, 0.5, 1) (3 valleys, 0.22 eV higher). Here k is in the reciprocal axes of the conventional cell. Valleys with a barrier of under 15 meV between them count as one.", "The undoped crystal's own electrons and holes change the coefficient by 10 μV/K or more up to 10¹⁸ per cm³ at 600 K and up to 10¹⁹ at 900 K, and the second set's often at heavier doping and lower temperature too. Those values hang on the gap, and on giving electrons and holes the same relaxation time.", "A null Seebeck coefficient at one doping is where the Fermi level would lie over 0.5 eV beyond the gap, which wasn't calculated.", "The highest power factor is sought among the dopings of 10¹⁷ to 10²¹ per cm³ that give the coefficient the carriers' own sign, and leave the Fermi level within 0.5 eV of the gap. At 600 and 900 K it is still rising at one of those limits. At 300, 600 and 900 K its coefficient is under 100 μV/K in size, so the carriers' own conduction of heat would leave a poor thermoelectric."]}, "run_times": {"this_property": ["r²SCAN single point, 2 runs (4 atoms): 3 s (100 k-points) and 3 s (392 k-points) on 4 vCPUs (AMD EPYC).", "r²SCAN single point with band energies, 2 runs (4 atoms, 256 k-points): 3 s (bands at 14 k-points) and 5 s (bands at 150 k-points) on 4 vCPUs (AMD EPYC).", "r²SCAN+SOC single point with band energies, 5 runs (4 atoms, 196 k-points): from 10 s (bands at 3 k-points) to 17 s (bands at 48 k-points) on 4 vCPUs, summing to 66 s.", "r²SCAN+SOC single point with band energies (4 atoms, 196 k-points, bands at 81 k-points): 11 s on 16 vCPUs (AMD EPYC).", "Gaussian-process model of a hybrid's correction to the bands, 3 runs: 1 to 2 s each on 4 vCPUs (Intel Xeon), summing to 4 s.", "HSE06+SOC single point with band energies, 2 runs (4 atoms, 64 k-points, light settings): 41 s (bands at 20 k-points) and 50 s (bands at 28 k-points) on 16 vCPUs (AMD EPYC).", "BoltzTraP2, band interpolation and Boltzmann transport (4 atoms, 3 bands, 138 irreducible k-points): 9 s on 4 vCPUs (Intel Xeon).", "BoltzTraP2, band interpolation and search for valleys (4 atoms, 3 bands, 138 irreducible k-points): 9 s on 4 vCPUs (Intel Xeon).", "Together these used 34 vCPU-minutes."]}}